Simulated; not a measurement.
{"formula": "MnSO4·H2O", "space_group": "C2/c", "property": "Bader charges", "method": {"name": "r²SCAN+U (U = 1.7 eV on Mn), with Bader's analysis of the density", "program": "our DFT code", "known_error": "In our tests on over 100 crystals, our DFT code's and VASP's mean charges of an element differed by 0.01 e in the median, and by about 0.3 e at most, in perchlorates, where our DFT code's match a calculation with all the electrons."}, "notes": ["Sites are numbered by element in the order of the structure's list, and are given only where an element's atoms differ by 0.05 e or more.", "A Bader charge is not an oxidation state: in a salt it's usually smaller, and in an alloy it also counts how the atoms share the space.", "Our own script averages the atoms' charges, and gives any maximum of the density on a bond between two like atoms of a non-metal or metalloid to those atoms.", "The remaining notes are on the crystal's structure and ground state.", "In our tests on oxides of divalent Mn or Ni, the gap in r²SCAN with a U was mostly too narrow, by up to 1.8 eV.", "r²SCAN+U can choose the wrong magnetic order, or give one to a crystal that really has none."], "values": {"mean_charges_e": {"Mn": 1.63, "H": 0.65, "S": 4.1, "O": -1.41}, "charges_of_unlike_sites_e": {"O1": -1.29, "O2": -1.44, "O3": -1.43}, "mean_basin_volumes_Å3": {"Mn": 10.1, "H": 1.7, "S": 3.5, "O": 15.9}}, "structure": {"cell": {"a": 6.924, "b": 7.915, "c": 7.806, "beta": 115.56}, "sites": [["Mn", "4c", 0.25, 0.25, 0], ["H", "8f", 0.09, 0.0341, 0.7111], ["S", "4e", 0, 0.4107, 0.25], ["O", "4e", 0, 0.8935, 0.25], ["O", "8f", 0.0186, 0.3047, 0.1032], ["O", "8f", 0.193, 0.4791, 0.8365]], "relaxed_in": "r²SCAN+U (U = 1.7 eV on Mn)", "starting_structure": "a measured one from the Crystallography Open Database"}, "ground_state": {"method": "r²SCAN+U", "program": "our DFT code", "energy_above_hull_meV_per_atom": 0, "magnetic_order": "antiferromagnetic"}, "run_times": {"this_property": ["Our DFT code, r²SCAN+U single point with Bader charges (36 atoms, 120 k-points, spin-polarised): 41 s on 16 vCPUs (AMD EPYC)."]}}